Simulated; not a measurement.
{"formula": "K2BeF4", "space_group": "Pnma", "property": "band gap", "method": {"name": "HSE06, without phonons or spin–orbit coupling, but for the values that name the coupling", "program": "dft"}, "caution": "The crystal's structure or ground state is in some doubt; see the notes after the results.", "structure": {"cell": {"a": 7.286, "b": 5.614, "c": 9.802}, "sites": [["K", "4c", 0.0143, 0.25, 0.1906], ["K", "4c", 0.3424, 0.25, 0.9075], ["Be", "4c", 0.2656, 0.25, 0.5799], ["F", "4c", 0.1919, 0.25, 0.4307], ["F", "4c", 0.4772, 0.25, 0.5856], ["F", "8d", 0.1893, 0.0252, 0.6517]], "relaxed_in": "r²SCAN", "starting_structure": "a measured one from the Crystallography Open Database"}, "values": {"band_gap_eV": 9.45, "gap_type": "direct", "valence_top_at": "Γ", "conduction_bottom_at": "Γ", "least_direct_gap_eV": 9.45, "band_gap_with_spin_orbit_eV": 9.45}, "ground_state": {"method": "r²SCAN", "program": "dft", "energy_above_hull_meV_per_atom": 0, "band_gap_eV": 8.12, "magnetic_order": "none"}, "notes_on_the_results": {"notes": ["Spin–orbit coupling doesn't change the gap in r²SCAN on this structure, and so is taken not to change HSE06's.", "The remaining notes are on the crystal's structure and ground state.", "Learned potentials relaxed some other structures of this formula and put them higher, and DFT didn't calculate them, so one may still be lower."], "on_the_method": {"known_error": "In our tests on 19 halides to which it gave over 6 eV, HSE06 was 2 eV narrower than the measured gap on average."}}, "run_times": {"this_property": ["HSE06 single point with band energies (28 atoms, 18 k-points, bands at 6 k-points): 28 s on 16 vCPUs (AMD EPYC).", "r²SCAN+SOC single point with band energies (28 atoms, 24 k-points, with a search for the band edges over many further k-points): 17 s on 16 vCPUs (AMD EPYC).", "Together these used 12 vCPU-minutes.", "Of these, the runs added for a study of the band edges with spin–orbit coupling (methods run: r²SCAN+SOC) used 4.5 vCPU-minutes.", "A calculation may also rest on runs that weren't added for it."]}}